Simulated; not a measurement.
{"title": "Fe dissolved in NbAl₃", "series": ["Fe in intermetallic compounds, on a host atom's site", "Guests in NbAl₃, on the Al site", "Guests in NbAl₃, on the Nb site"], "method": "Plane-wave PAW DFT in our DFT code, in a neutral periodic cell of the ideal crystal, of fixed size, at 0 K, with no zero-point energy or spin–orbit coupling. The learned potential PET-OMat-S 1.0 proposed starting structures, and gives none of the values. r²SCAN relaxed them with quicker settings: a 2×2×2 k-mesh, a smearing of 0.2 eV, coarser grids, larger cores for a host's late metals, and plane waves that fade out around 390 eV. r²SCAN's energies are single points at those structures, on a 6×6×5 mesh (interpolated from a coarser one) with that cutoff at 510 eV and a search for lower electronic and magnetic states, and are extrapolated from a smearing of 0.1 eV to none. PBEsol, RPBE and optB86b-vdW gave single points on the coarse mesh, with spin only where r²SCAN has moments and with those structures stretched to each one's own lattice, and take r²SCAN's correction for the mesh.", "definitions": "A solution energy is that of putting one guest atom in the crystal, and is positive where that costs energy. The guest comes from body-centred cubic Fe, whose atoms' moments, in μB, are 2.6 in r²SCAN, 2.1 in PBEsol, 2.2 in RPBE and 2.1 in optB86b-vdW. A removed host atom goes to a reservoir at either of two limits. Each is where the host meets that pure element (body-centred cubic Nb; face-centred cubic Al) or, if that comes first, where the other element's vacancies cost nothing. Each method has its own limits, which are named as in r²SCAN. These are outer bounds, which ignore antisites, the host's other compounds and any that the guest would form. A relaxation volume is by how much the defect would swell the crystal at a fixed shape (which the bulk modulus also assumes), from the cell's pressure. The strain energy is roughly what that swelling would take off the solution energy, and hasn't been taken off. A route's highest saddle includes the making of any vacancy, and so is its activation energy in equilibrium, along its easiest direction. Routes and sites that aren't listed aren't compared, and may be lower.", "known_errors": "These solution energies haven't been checked against measurements. In compounds, activation energies were on average 51% off the measured ones, and 9 of 10 were too high. That misses our mark for the values. In tests, a final mesh 1.6 times as dense moved 9 solution energies by 0.03 eV on average (0.9% of their size, and 0.06 eV at most). Cells of twice the size moved 15 solution energies by 0.05 eV on average (1.4% of their size, and 0.19 eV at most). VASP in our DFT code's place moved 9 solution energies by 0.01 eV on average (0.3% of their size, and 0.03 eV at most).", "host": {"name": "NbAl₃", "structure": "TiAl₃ type", "space_group": "I4/mmm (139)", "r²SCAN lattice constants, Å": [3.835, 3.835, 8.579], "r²SCAN bulk modulus, GPa": 136, "supercell": "108 sites, at least 11.5 Å from their images", "formation energy, eV per atom": {"r²SCAN": -0.48, "PBEsol": -0.42, "RPBE": -0.42, "optB86b-vdW": -0.42}, "r²SCAN mean Bader charges, e": {"Nb": -0.59, "Al": 0.19}, "r²SCAN chemical potentials, in eV from the pure elements'": {"Nb-rich": {"Nb": 0.0, "Al": -0.64}, "Al-rich": {"Nb": -1.93, "Al": 0.0}}}, "sites": {"on the Nb site": {"solution energy, eV": {"against pure Nb": {"r²SCAN": 1.68, "PBEsol": 1.46, "RPBE": 1.35, "optB86b-vdW": 1.43}, "Nb-rich": {"r²SCAN": 1.68, "PBEsol": 1.46, "RPBE": 1.35, "optB86b-vdW": 1.43}, "Al-rich": {"r²SCAN": -0.24, "PBEsol": -0.24, "RPBE": -0.32, "optB86b-vdW": -0.25}}, "agreement": "r²SCAN, PBEsol, RPBE and optB86b-vdW put its value against pure Nb from 1.35 to 1.68 eV, a spread of 20% of r²SCAN's value.", "in r²SCAN": {"guest's nearest atoms' distances, Å": {"Al": [2.65, 2.65, 2.65, 2.65, 2.87, 2.87, 2.87, 2.87, 2.87, 2.87, 2.87, 2.87]}, "guest's Bader charge, e": -0.78, "guest's Bader volume, Å³": 17.8, "guest's moment, μB": 2.28, "relaxation volume, Å³": -5.5, "those distances in the perfect crystal, Å": {"Al": [2.71, 2.71, 2.71, 2.71, 2.88, 2.88, 2.88, 2.88, 2.88, 2.88, 2.88, 2.88]}, "guest's distance from the site, Å": 0.0, "largest move of a host atom, Å": 0.06, "strain energy of the fixed cell, eV": 0.01, "atoms around the guest (x y z from it, Å)": "Al 1.87 1.87 0.00; Al 1.87 -1.87 0.00; Al -1.87 1.87 0.00; Al -1.88 -1.87 0.01; Al 0.00 -1.92 -2.13; Al 1.92 0.00 2.13; Al 1.92 0.00 -2.13; Al 0.00 -1.92 2.13; Al 0.00 1.92 2.13; Al -1.92 0.00 -2.13; Al 0.00 1.92 -2.13; Al -1.92 0.00 2.13"}}, "on the Al site": {"solution energy, eV": {"against pure Al": {"r²SCAN": 1.16, "PBEsol": 1.4, "RPBE": 1.12, "optB86b-vdW": 1.33}, "Nb-rich": {"r²SCAN": 0.52, "PBEsol": 0.83, "RPBE": 0.57, "optB86b-vdW": 0.77}, "Al-rich": {"r²SCAN": 1.16, "PBEsol": 1.4, "RPBE": 1.12, "optB86b-vdW": 1.33}}, "agreement": "r²SCAN, PBEsol, RPBE and optB86b-vdW put its value against pure Al from 1.12 to 1.40 eV, a spread of 24% of r²SCAN's value.", "in r²SCAN": {"guest's nearest atoms' distances, Å": {"Nb": [2.74, 2.74, 2.74, 2.74], "Al": [2.84, 2.84, 2.84, 2.84, 2.84, 2.84, 2.84, 2.84]}, "guest's Bader charge, e": -0.27, "guest's Bader volume, Å³": 15.1, "guest's moment, μB": 3.09, "relaxation volume, Å³": -0.4, "those distances in the perfect crystal, Å": {"Nb": [2.71, 2.71, 2.71, 2.71], "Al": [2.88, 2.88, 2.88, 2.88, 2.88, 2.88, 2.88, 2.88]}, "guest's distance from the site, Å": 0.0, "largest move of a host atom, Å": 0.04, "strain energy of the fixed cell, eV": 0.0, "atoms around the guest (x y z from it, Å)": "Nb -1.94 -1.94 0.00; Nb 1.94 -1.94 0.00; Nb -1.94 1.94 0.00; Nb 1.94 1.94 0.00; Al 1.91 0.00 -2.10; Al 0.00 -1.91 -2.10; Al 0.00 1.91 -2.10; Al -1.91 0.00 -2.10; Al -1.91 0.00 2.11; Al 0.00 -1.91 2.11; Al 1.91 0.00 2.11; Al 0.00 1.91 2.11", "each Wyckoff site's energy over the lowest, with the quicker settings, eV": [["2b", 0.0], ["4d", 0.04]]}}}, "compared": {"Nb-rich": {"lowest of these sites": {"r²SCAN": "Al site", "PBEsol": "Al site", "RPBE": "Al site", "optB86b-vdW": "Al site"}, "each route's highest saddle over the guest on its lowest site, eV": {"by Al vacancies": {"r²SCAN": 3.1, "PBEsol": 2.85, "RPBE": 2.61, "optB86b-vdW": 2.71}}}, "Al-rich": {"lowest of these sites": {"r²SCAN": "Nb site", "PBEsol": "Nb site", "RPBE": "Nb site", "optB86b-vdW": "Nb site"}, "each route's highest saddle over the guest on its lowest site, eV": {"by Al vacancies": {"r²SCAN": 5.14, "PBEsol": 5.05, "RPBE": 4.62, "optB86b-vdW": 4.84}}}}, "run_times": ["r²SCAN relaxation of the perfect supercell, in our DFT code (108 atoms): 38 s on 16 vCPUs (AMD EPYC).", "r²SCAN single points at the full cutoff, on the fine mesh with a search for lower electronic states, and on the coarse mesh, in our DFT code, 3 runs (108 atoms): 28 to 39 s each on one H100.", "single points in PBEsol, RPBE, optB86b-vdW, in our DFT code, 3 runs (108 atoms): 9 to 29 s each on one H100.", "relaxations of a reference crystal or molecule in each functional, in our DFT code, 8 runs (1 to 4 atoms): 6 to 61 s each on 8 vCPUs (AMD EPYC, AMD EPYC 9755, Intel Xeon).", "a search for single sites' forms with the learned potential PET-OMat-S 1.0, which only proposes structures, 2 runs (108 atoms): 41 to 59 s each on 4 vCPUs (AMD EPYC).", "r²SCAN relaxations of one site, in our DFT code, 2 runs (108 atoms): 202 to 310 s each on 8 vCPUs (AMD EPYC 9755, Intel Xeon 6975P-C)."]}